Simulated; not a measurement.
{"formula": "Y2O2(O2)", "space_group": "C2/m", "property": "point defect", "of": {"defect": "S on O's site", "site": ["O", "4i", 0.4104, 0, 0.559]}, "method": {"name": "r²SCAN supercell at one k-point, searched from several starting structures in PBEsol, corrected for its size, and set against HSE06's band edges", "program": "VASP 6.6.1, with our DFT code for the band edges and the permittivity, and pydefect 0.10.1 for the correction", "known_error": "This sort of defect wasn't checked systematically, but donors' levels deeper than 0.1 eV were 0.4 eV from measured ones on average, and anion vacancies' 0.6 eV; formation energies were 0.5 eV off for Schottky and Frenkel pairs, nearly all in halides, and a like calculation of neutral oxygen vacancies was 0.8 eV off."}, "notes": ["Each charge's spin was chosen in PBEsol, at a k-point that splits degenerate levels, so a higher one may be the true one. An electron that might trap itself beside it wasn't sought. Only the nearest neighbours are listed, so longer bonds may be left out.", "The remaining notes are on the crystal's structure and ground state.", "The gap in r²SCAN is typically 20 to 30% too narrow, by our tests."], "caution": "Some of these results are doubtful; see the notes after them.", "values": {"stable_charges": null, "transition_levels": null, "formation_energy_with_fermi_level_at_valence_band_top_eV": null, "formation_energy_with_fermi_level_in_mid_gap_eV": null}, "structure": {"cell": {"a": 6.697, "b": 3.751, "c": 6.188, "beta": 96.79}, "sites": [["Y", "4i", 0.1875, 0, 0.2294], ["O", "4i", 0.1477, 0, 0.8546], ["O", "4i", 0.4104, 0, 0.559]], "relaxed_in": "r²SCAN", "starting_structure": "a calculated one from the Open Quantum Materials Database"}, "ground_state": {"method": "r²SCAN", "program": "our DFT code", "energy_above_hull_meV_per_atom": 1, "magnetic_order": "none"}, "notes_on_the_results": {"notes": ["Charges from +2 to −4 were calculated, in a supercell of 66 atoms whose images lie 9.6 Å apart. There, at one mean-value k-point, away from Γ, VASP relaxed 23 defect structures with PBEsol, and then, with r²SCAN, the best at each charge that the defect held. A relaxation stops, often at its first step in the second functional, once it is predicted to gain under 4 meV more in the first or 8 meV in the second, and that gain is counted. One that runs out of steps may have up to 50 meV left. The size correction (after Kumagai and Oba) uses a static permittivity of 10.9 to 12.3 by axis. Of two sites it is on the one that is lowest at a charge of 0, by 2.30 eV in PBEsol. Its other charges were started only there, and on another site its levels may differ.", "The band edges are HSE06's, by our DFT code, 5.7 eV apart. Aligned by the mean electrostatic potential, HSE06's valence-band top lies 0.85 eV below r²SCAN's, and its conduction-band bottom 0.55 eV above r²SCAN's, whose gap is 4.35 eV with the supercell's settings. Unless it is said below, a deep level stays put while those edges move, so its depth changes by that edge's shift.", "The defect's levels aren't settled, since at a charge of −2 a run didn't finish or didn't settle.", "The study goes on without counting those runs of the defect, so none of the numbers below is settled. That leaves no calculated state at a charge of −2, though one there may be stable. It may lie far lower, so any formation energy below may be far too high, and any charge beyond those that were calculated is a guess. As the Fermi level rises through the gap, the defect's charge goes from +2 to +1, then 0, then −3, then −4. (+2/+1) isn't settled: it comes out 0.57 eV above the valence-band top and 5.17 eV below the conduction-band bottom, but would move towards the trapped hole's level by as much as that one is too deep. The crossing (+2/0) doesn't depend on that, and lies 0.89 eV above the valence-band top. (+1/0) lies 1.20 eV above the valence-band top and 4.54 eV below the conduction-band bottom: its hole traps itself on and around one S (one with 1 O neighbour). That comes from the closed shell's own orbital, counted from the band edge, which avoids the self-interaction that spreads such a carrier. This level moves with that edge, so HSE06's shift is no part of its depth. In our tests a carrier that spreads this far over its neighbours came out 0.2 to 0.3 eV too deep in a cell of the usual size. (0/−3) isn't settled: at a charge of −2, a state that holds its hole may be missing. Whatever that state's energy, the charges −1 and −3 cross 2.63 eV above the valence-band top and 3.11 eV below the conduction-band bottom. The charge of 0 may not be stable at all, since the state at a charge of −2 may lie lower. (−3/−4) lies 3.58 eV above the valence-band top and 2.16 eV below the conduction-band bottom.", "At a charge of 0, it has 1 O at 1.64 Å, where O had 1 O at 1.48 Å. At a charge of +2, with two unpaired electrons and 45% of the atoms' spin on one S and one O, it has 1 O at 1.55 Å, where O had 1 O at 1.48 Å. At a charge of −3, with one unpaired electron and 83% of the atoms' spin on two O, it has 1 O at 1.65 Å, where O had 1 O at 1.48 Å. At a charge of −4, it has 1 O at 1.65 Å, where O had 1 O at 1.48 Å. At a charge of +1 the defect has the trapped hole. 40% of its orbital is on one S, with 30% in all on three O nearby. The S's bond to O, of 1.64 Å, shortens by 0.07 Å. Farther out, one O at 2.99 Å moves most, by 0.15 Å.", "Formation energy, not settled: 8.53 eV with the Fermi level in mid-gap (7.40 eV at the valence-band top and −2.25 eV at the conduction-band bottom), with chemical potentials, counted from the elements at 0 K, of −7.14 eV for S and −0.02 eV for O, in equilibrium with solid Y₂O₃ from the Materials Project and solid Y₂O₂(SO₄) (structure by analogy). By these energies the crystal can't form from O₂ at 1000 K and 1 bar (−1.10 eV for O), so the growth that needs the least of that gas is taken, whether or not it is the best. Where the energy is below zero, the defect would form until it had moved the Fermi level.", "At a charge of 0 the defect can capture an electron from the conduction-band bottom, which frees 3.03 eV. Its luminescence isn't settled, since with the atoms held the charge of −1 didn't stay on the defect, so these numbers are only for information. The atoms then move, by 2.6 amu^½ Å in mass-weighted distance, and give 2.80 eV to phonons, so the emission peaks at 0.23 eV. Of that relaxation, 0.32 eV is the correction for the cell's size, mostly for the ions' polarisation beyond it. The motion and its forces are only those within the cell. By the forces that set off that motion, the phonons' mean energy is 31 meV, and so the Huang–Rhys factor is 91. That makes the band 0.69 eV wide at half its height in the cold, and 0.95 eV at 300 K. The two states' parabolas cross 0.00 eV up, which is the classical barrier to capture without light. Any error in HSE06's gap passes into these energies. This capture is at the level (0/−1), 2.71 eV above the valence-band top and 3.03 eV below the conduction-band bottom. That isn't among the levels above, since the state at a charge of −1 misses being stable by 0.05 eV where it comes nearest. In that state, with one unpaired electron and 85% of the atoms' spin on two O, it has 1 O at 1.65 Å, where O had 1 O at 1.48 Å.", "These further numbers aren't settled. By r²SCAN's own states, at +2, +1, 0, −1, −3 and −4, without the trapped one, (0/−3) lies 2.65 eV above the valence-band top."]}, "run_times": {"this_property": ["Our DFT code, r²SCAN single point (6 atoms, 120 k-points): 5 s on 4 vCPUs (AMD EPYC).", "Our DFT code, HSE06 single point with band energies (6 atoms, 75 k-points, bands at 10 k-points): 27 s on 16 vCPUs (AMD EPYC).", "Our DFT code, r²SCAN single point with band energies (6 atoms, 240 k-points, bands at 4 k-points): 6 s on 4 vCPUs (AMD EPYC).", "Our DFT code, r²SCAN DFPT Γ-point phonons, permittivity and Born charges with their ground state (6 atoms, 120 k-points, further k-points of its own for the field's response): 9 s on 16 vCPUs (AMD EPYC).", "pydefect, finite-size charge corrections, 41 runs: 2 to 6 s each on 4 vCPUs, summing to 1.9 min.", "Its runs, timed or not, include those on the perfect crystal, and any on an element, but not those behind its hull of competing phases."]}}